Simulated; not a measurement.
{"formula": "C10H12AgF3N2O2", "space_group": "P-1", "property": "one free layer's structure and bands, and the energy to peel it off the crystal", "method": {"name": "r²SCAN+rVV10, with HSE06 for the gap that is marked so", "program": "dft", "known_error": "In our tests its exfoliation energies lay within the wide scatter of measurements for three crystals and 35% under the one measurement for a fourth, the gaps of 11 monolayers were on average a fifth narrower than tunnelling spectra give on a substrate (which itself narrows them), and the ionisation energies of three dichalcogenides were within 0.15 eV of the usual values on a substrate, so that with the narrow gaps their affinities came out 0.4 to 0.6 eV too large, while wide-gap BN's ionisation energy was 1.5 eV too small. Those tests were all without HSE06."}, "notes": ["Energies are for each Å² that the layer has in the crystal.", "Here k is in the reciprocal vectors of the layer's cell.", "The layer's values leave out spin–orbit coupling.", "The shortest contact between the crystal's layers is O–H.", "The layer was relaxed with about 14 Å of vacuum between its images, keeping its symmetry, and wasn't tested for distortions or unstable vibrations.", "The space group and the ground state are the bulk crystal's, as are the sizes of the errors in the later notes, though their warnings about the method hold for the layer too.", "The remaining notes are on the crystal's structure and ground state.", "r²SCAN+rVV10 puts Cu's and Ag's filled d levels too high, so such a compound's gap is typically 0.6 to 1.1 eV too narrow, and can close."], "caution": "Some of these results are doubtful; see the notes after them.", "structure": {"free_layer": {"layer_group_in_its_standard_setting": "p-1", "cell": {"a": 8.694, "b": 9.806, "gamma": 83.88}, "columns": ["element", "x", "y", "height_Å"], "atoms": [["Ag", 0.1632, 0.8163, -0.579], ["Ag", 0.8368, 0.1837, 0.579], ["C", 0.1162, 0.225, -2.579], ["C", 0.4623, 0.8675, -2.498], ["C", 0.7023, 0.0623, -2.098], ["C", 0.8736, 0.6902, -1.952], ["C", 0.1095, 0.0969, -1.669], ["C", 0.4832, 0.9374, -1.192], ["C", 0.7029, 0.4652, -1.048], ["C", 0.5946, 0.0291, -1.013], ["C", 0.9403, 0.5907, -0.929], ["C", 0.8597, 0.4823, -0.507], ["C", 0.1403, 0.5177, 0.507], ["C", 0.0597, 0.4093, 0.929], ["C", 0.4054, 0.9708, 1.013], ["C", 0.2971, 0.5348, 1.048], ["C", 0.5168, 0.0626, 1.192], ["C", 0.8905, 0.9031, 1.669], ["C", 0.1264, 0.3098, 1.952], ["C", 0.2978, 0.9377, 2.098], ["C", 0.5377, 0.1325, 2.498], ["C", 0.8838, 0.775, 2.579], ["O", 0.1133, 0.9852, -2.276], ["O", 0.0997, 0.1209, -0.448], ["O", 0.9003, 0.8791, 0.448], ["O", 0.8867, 0.0148, 2.276], ["N", 0.0789, 0.6072, -0.407], ["N", 0.3908, 0.9105, -0.175], ["N", 0.6092, 0.0895, 0.175], ["N", 0.9211, 0.3928, 0.407], ["H", 0.3947, 0.9363, -3.19], ["H", 0.6497, 0.0598, -3.085], ["H", 0.5729, 0.8339, -2.968], ["H", 0.8305, 0.6373, -2.814], ["H", 0.3978, 0.7792, -2.342], ["H", 0.9598, 0.7558, -2.286], ["H", 0.7084, 0.4375, -2.107], ["H", 0.8072, 0.99, -2.088], ["H", 0.7384, 0.1641, -1.929], ["H", 0.7773, 0.756, -1.515], ["H", 0.6264, 0.5608, -0.962], ["H", 0.6524, 0.3846, -0.501], ["H", 0.3476, 0.6154, 0.501], ["H", 0.3736, 0.4392, 0.962], ["H", 0.2227, 0.244, 1.515], ["H", 0.2616, 0.8358, 1.929], ["H", 0.1928, 0.01, 2.088], ["H", 0.2916, 0.5625, 2.107], ["H", 0.0402, 0.2442, 2.286], ["H", 0.6022, 0.2208, 2.342], ["H", 0.1695, 0.3626, 2.814], ["H", 0.4271, 0.1661, 2.968], ["H", 0.3503, 0.9402, 3.085], ["H", 0.6053, 0.0637, 3.19], ["F", 0.1889, 0.1961, -3.74], ["F", 0.9709, 0.2818, -2.875], ["F", 0.1881, 0.3234, -1.977], ["F", 0.8119, 0.6766, 1.977], ["F", 0.0291, 0.7182, 2.875], ["F", 0.8111, 0.8039, 3.74]], "relaxed_in": "r²SCAN+rVV10"}, "bulk_crystal": {"cell": {"a": 8.987, "b": 8.628, "c": 9.433, "alpha": 114.51, "beta": 117.9, "gamma": 93.98}, "sites": [["Ag", "2i", 0.1069, 0.1195, 0.2634], ["C", "2i", 0.113, 0.6252, 0.6827], ["C", "2i", 0.1532, 0.4722, 0.5993], ["C", "2i", 0.1656, 0.278, 0.0106], ["C", "2i", 0.1911, 0.9275, 0.5077], ["C", "2i", 0.2252, 0.4765, 0.1659], ["C", "2i", 0.2334, 0.7683, 0.882], ["C", "2i", 0.3164, 0.4362, 0.7078], ["C", "2i", 0.3525, 0.9654, 0.5029], ["C", "2i", 0.4908, 0.1469, 0.278], ["C", "2i", 0.4954, 0.0694, 0.394], ["O", "2i", 0.0556, 0.1703, 0.0027], ["O", "2i", 0.2355, 0.2465, 0.9208], ["N", "2i", 0.0392, 0.3508, 0.4176], ["N", "2i", 0.3508, 0.0345, 0.3988], ["H", "2i", 0.0768, 0.933, 0.3969], ["H", "2i", 0.1568, 0.7935, 0.489], ["H", "2i", 0.2135, 1.0249, 0.6418], ["H", "2i", 0.1765, 0.763, 0.9608], ["H", "2i", 0.2437, 0.9001, 0.892], ["H", "2i", 0.3018, 0.3931, 0.7962], ["H", "2i", 0.3383, 0.3297, 0.6134], ["H", "2i", 0.3658, 0.7569, 0.9462], ["H", "2i", 0.3552, 0.1392, 0.188], ["H", "2i", 0.4349, 0.5554, 0.7997], ["H", "2i", 0.4245, 0.7119, 0.6341], ["H", "2i", 0.46, 0.9248, 0.8078], ["F", "2i", 0.0907, 0.5231, 0.18], ["F", "2i", 0.3004, 0.5974, 0.1445], ["F", "2i", 0.348, 0.4974, 0.3332]], "relaxed_in": "r²SCAN+rVV10", "starting_structure": "a measured one from the Crystallography Open Database"}}, "values": {"exfoliation_energy_meV_per_Å2": null, "exfoliation_energy_without_relaxing_the_layer_meV_per_Å2": 21.4, "layer_band_gap_eV": null, "layer_spacing_in_the_crystal_Å": 6.0, "shortest_contact_between_layers_Å": 2.26}, "ground_state": {"method": "r²SCAN+rVV10", "program": "dft", "energy_above_hull_meV_per_atom": 264, "magnetic_order": "none"}, "notes_on_the_results": {"notes": ["As the free layer relaxes it breaks or forms bonds (Ag–O goes from 3.40 to 2.38 Å), so it's no longer the crystal's layer. The state of the free layer is in doubt, since its cell was still changing at our limit on its steps. So the relaxed layer's figures are unreliable, and none is given as a value. Its structure is given as its runs left it.", "The layer changes its shape when it's freed, with atoms moving by up to 2.1 Å.", "Where the edges lie is less sure than the gap, since other valleys may come close.", "In HSE06, by the DFT code, at the same positions and without spin–orbit coupling, the layer's gap is 3.89 eV, direct or nearly so. The crystal's gap in HSE06 is 3.81 eV."]}, "run_times": {"this_property": ["r²SCAN+rVV10 single point, 5 runs (60 atoms): from 15 s (45 k-points) to 17 s (9 k-points, cell with vacuum) on 16 vCPUs (AMD EPYC), summing to 82 s.", "r²SCAN+rVV10 relaxation in a fixed cell, 12 runs (60 atoms, 9 k-points, cell with vacuum): from 42 s (10 steps) to 2.4 min (23 steps) on 16 vCPUs (AMD EPYC), summing to 17 min.", "r²SCAN+rVV10 single point with band energies, 2 runs (60 atoms, 9 k-points, cell with vacuum): 21 s (bands at 14 k-points) and 49 s (bands at 38 k-points) on 16 vCPUs (AMD EPYC).", "HSE06 single point with band energies, 2 runs (60 atoms): 32 s (4 k-points, bands at 2 k-points, cell with vacuum) and 32 s (3×3×3 k-mesh, bands at 1 k-point) on 32 vCPUs (AMD EPYC).", "Together these used 5.7 vCPU-hours."]}}